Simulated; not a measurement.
{"formula": "C26H20B2Br2N4O4", "space_group": "P-1", "property": "relaxed structure and formation energy", "method": {"name": "r²SCAN+rVV10", "program": "dft", "known_error": "On molecular and organic crystals with hydrogen in our tests, none with a Hubbard U, it put 14 formation energies 0.1 eV per atom below their measured enthalpies, and made volumes 5% too small, on average. Its competing phases and elements may have used any of our builds. Put on one zero, their energies agreed within 0.13 meV per atom in nine of ten, but about one magnetic run in fifty ended in another state."}, "notes": ["The hull is built from a list of measured and predicted phases of these elements, in the same method. Most of those were relaxed by a learned potential and then loosely by DFT, which in a few left the potential's cell as it was.", "The formation energy leaves out zero-point energy, which matters with so much hydrogen.", "The cohesive energy is relative to free atoms, and not to free molecules.", "An organic compound can lie far above the hull and still keep, since its bonds change only over high barriers.", "The groups are judged by their atoms' distances, and leave out bonds to metals.", "A label such as C1 counts that element's sites, in the structure's order.", "Our list of phases has no other structure of this formula, so none was compared."], "caution": "Some of these results are doubtful; see the notes after them.", "values": {"formation_energy_eV_per_atom": -0.213, "energy_above_hull_meV_per_atom": 272, "cohesive_energy_eV_per_atom": 5.27, "band_gap_eV": 1.26, "gap_is_direct": true, "least_direct_gap_eV": 1.26, "density_g_per_cm3": 1.75, "volume_Å3_per_atom": 10.35, "magnetic_order": "none", "covalent_groups_of_non_metals_per_formula_unit": {"C6H6BBrO2": 2, "C14H8N4": 1}, "dimensions_of_bonding": 0, "is_polar": false, "nearest_neighbours_Å": {"H–O": 0.98, "C–H": 1.08, "C–N": 1.33, "B–O": 1.36, "C–C": 1.36, "C–Br": 1.91}, "neighbours": {"C1, C5, C6, C7, C9, C11, C12 and C13": "1 H at 1.08 to 1.09 Å and 2 C at 1.36 to 1.43 Å (C–C–C 118 to 122°)", "C2": "2 C at 1.38 and 1.39 Å (122° apart) and 1 Br at 1.91 Å", "C3": "2 N at 1.34 Å and 1 C at 1.44 Å", "C4 and C8": "1 N at 1.33 Å and 2 C at 1.42 to 1.45 Å", "C10": "2 C at 1.40 Å (118° apart) and 1 B at 1.57 Å", "H1, H2, H3, H4, H5, H8, H9 and H10": "1 C at 1.08 to 1.09 Å", "H6 and H7": "1 O at 0.98 Å, facing 1 N at 1.84 to 1.87 Å (O–H···N 176°)", "B": "2 O at 1.36 and 1.37 Å (124° apart) and 1 C at 1.57 Å", "O1 and O2": "1 H at 0.98 Å and 1 B at 1.36 to 1.37 Å", "N1 and N2": "2 C at 1.33 to 1.34 Å (117 to 118° apart)", "Br": "1 C at 1.91 Å"}, "lowest_mixture_of_other_formulas": [{"formula": "C", "share_of_atoms": 0.431}, {"formula": "NH4Br", "space_group": "P-43m", "share_of_atoms": 0.207, "formation_energy_eV_per_atom": -0.6, "structure_is_from": "the Materials Project"}, {"formula": "NH4B3O5", "space_group": "C2/c", "share_of_atoms": 0.149, "formation_energy_eV_per_atom": -1.793, "structure_is_from": "the Materials Project"}, {"formula": "CH4", "space_group": "I-43m", "share_of_atoms": 0.086, "formation_energy_eV_per_atom": -0.258, "structure_is_from": "the Materials Project"}, {"formula": "NH3·H2O", "space_group": "Pbca", "share_of_atoms": 0.081, "formation_energy_eV_per_atom": -0.675}, {"formula": "NH3", "space_group": "P2_13", "share_of_atoms": 0.046, "formation_energy_eV_per_atom": -0.365, "structure_is_from": "the Materials Project"}], "energy_above_that_mixture_meV_per_atom": 272}, "structure": {"cell": {"a": 6.681, "b": 9.455, "c": 10.499, "alpha": 113.14, "beta": 92.11, "gamma": 98.19}, "sites": [["C", "2i", 0.0058, 0.1953, 0.12], ["C", "2i", 0.0512, 0.7324, 0.7473], ["C", "2i", 0.0788, 0.0282, 0.5572], ["C", "2i", 0.0874, 0.7728, 0.3207], ["C", "2i", 0.103, 0.6372, 0.201], ["C", "2i", 0.1367, 0.8418, 0.9929], ["C", "2i", 0.2446, 0.697, 0.7243], ["C", "2i", 0.2474, 0.831, 0.4353], ["C", "2i", 0.2689, 0.5662, 0.1932], ["C", "2i", 0.3331, 0.8072, 0.9756], ["C", "2i", 0.3833, 0.7347, 0.8395], ["C", "2i", 0.4167, 0.7531, 0.4233], ["C", "2i", 0.4273, 0.6255, 0.305], ["H", "2i", 0.0195, 0.4061, 0.8826], ["H", "2i", 0.0932, 0.8989, 0.097], ["H", "2i", 0.1571, 0.1685, 0.1037], ["H", "2i", 0.2829, 0.4634, 0.1014], ["H", "2i", 0.2859, 0.6419, 0.6195], ["H", "2i", 0.2534, 0.1952, 0.8283], ["H", "2i", 0.443, 0.0209, 0.6939], ["H", "2i", 0.4418, 0.4326, 0.7057], ["H", "2i", 0.4656, 0.2009, 0.4901], ["H", "2i", 0.4646, 0.2914, 0.1779], ["B", "2i", 0.4893, 0.8494, 0.1056], ["O", "2i", 0.3424, 0.221, 0.9137], ["O", "2i", 0.4474, 0.9521, 0.2311], ["N", "2i", 0.071, 0.1548, 0.6735], ["N", "2i", 0.2396, 0.9566, 0.5504], ["Br", "2i", 0.146, 0.3225, 0.4078]], "relaxed_in": "r²SCAN+rVV10", "before_relaxation": {"source": "a measured one from the Crystallography Open Database", "space_group": "P-1", "cell": {"a": 6.854, "b": 9.855, "c": 10.772, "alpha": 114.15, "beta": 93.53, "gamma": 96.88}, "sites": [["C", "2i", 0.0012, 0.1965, 0.1219], ["C", "2i", 0.0519, 0.7331, 0.7473], ["C", "2i", 0.0772, 0.0291, 0.5566], ["C", "2i", 0.0836, 0.7755, 0.3236], ["C", "2i", 0.0979, 0.6406, 0.2057], ["C", "2i", 0.1384, 0.8397, 0.9891], ["C", "2i", 0.2395, 0.6976, 0.7251], ["C", "2i", 0.242, 0.8339, 0.4378], ["C", "2i", 0.2575, 0.571, 0.2001], ["C", "2i", 0.3296, 0.8058, 0.9737], ["C", "2i", 0.3764, 0.734, 0.839], ["C", "2i", 0.4085, 0.754, 0.4246], ["C", "2i", 0.4152, 0.6301, 0.3108], ["H", "2i", 0.003, 0.399, 0.8672], ["H", "2i", 0.104, 0.8882, 0.0769], ["H", "2i", 0.1285, 0.174, 0.1092], ["H", "2i", 0.265, 0.4834, 0.1232], ["H", "2i", 0.273, 0.651, 0.6367], ["H", "2i", 0.281, 0.191, 0.844], ["H", "2i", 0.456, 0.022, 0.716], ["H", "2i", 0.4752, 0.4188, 0.6966], ["H", "2i", 0.4882, 0.2111, 0.5043], ["H", "2i", 0.4971, 0.2899, 0.1743], ["B", "2i", 0.4884, 0.8459, 0.1018], ["O", "2i", 0.3489, 0.2193, 0.9178], ["O", "2i", 0.4461, 0.9457, 0.2264], ["N", "2i", 0.0717, 0.1547, 0.6725], ["N", "2i", 0.2375, 0.9581, 0.5509], ["Br", "2i", 0.1427, 0.3164, 0.4059]]}}, "measured": ["Measured at an unlisted temperature: a = 6.854 Å, b = 9.855 Å, c = 10.772 Å, α = 114.15°, β = 93.53° and γ = 96.88° (Georgiou et al., Journal of the American Chemical Society, 2017; COD 4125515). The relaxed volume is 8.2% smaller. In the measured cell, the relaxed fractional coordinates put every atom but H within 0.12 Å of its measured place, and every H within 0.29 Å. A measured place of H is often rough, above all where it was found with X-rays, which hardly see H and put it too near the atom that it is bonded to."], "notes_on_the_results": {"notes": ["DFT reaches this structure both by itself and after a learned potential has taken the relaxation's first steps. No distortion of lower symmetry was looked for, except any that an order of spins or orbitals brings, so the crystal may be unstable against one.", "Its volume ends 8% smaller than in the measured structure from which it began. The calculation leaves out thermal and zero-point expansion.", "The strongest bonds, judged by their lengths, form separate C₁₄H₈N₄ and C₆H₆BO₂Br groups, and the shortest contact between those is H–N at 1.84 Å. Between atoms other than H it is O–N at 2.82 Å.", "The formation energy is relative to graphite, H₂ molecules, α-rhombohedral B, O₂ molecules, N₂ molecules and solid Br₂.", "No moments survive from a start with parallel spins.", "The band gap is direct, at the zone-boundary point k = (0.5, 0, −0.5). The conduction bands are as low at the zone-boundary point k = (0.5, −0.5, 0), to within 0.01 eV. Here k is in the reciprocal axes of the conventional cell.", "In our tests on crystals of molecules, so narrow a gap in r²SCAN+rVV10 was typically 25 to 40% narrower than HSE06's, which may itself be too narrow."]}, "run_times": {"relaxation_and_ground_state": ["The learned potential PET-MAD, first guess at the structure, which DFT may not use (58 atoms): 39 s on 4 vCPUs (AMD EPYC).", "r²SCAN+rVV10 single point, 2 runs (58 atoms, spin-polarised): 16 s (18 k-points) and 17 s (16 k-points) on 16 vCPUs (AMD EPYC).", "r²SCAN+rVV10 relaxation, 5 runs (58 atoms): from 12 s (24 k-points, 2 steps) to 38 s (18 k-points, 14 steps) on 16 vCPUs (AMD EPYC), summing to 2.0 min.", "r²SCAN+rVV10 single point with band energies, 2 runs (58 atoms, 24 k-points): 18 s (bands at 53 k-points) and 24 s (bands at 77 k-points) on 16 vCPUs (AMD EPYC).", "Together these used 55 vCPU-minutes."]}}